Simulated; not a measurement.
{"formula": "Fe4Pd3Pt", "space_group": "Pmma", "property": "band gap", "method": {"name": "HSE06, without phonons or spin–orbit coupling", "program": "dft", "known_error": "In our tests HSE06 closed several narrow gaps, of up to 0.3 eV, and an optical one of 0.75 eV. A zero can also be false where the real crystal has a lower symmetry."}, "notes": ["The remaining notes are on the crystal's structure and ground state.", "r²SCAN puts the magnetic metals Cr, Fe and Co too low in energy beside many of their compounds, so one that has been made can seem unstable, most of all where that element is among its competing phases.", "r²SCAN can give a metal moments that are too large, or that the real one lacks, and can choose the wrong order."], "values": {"band_gap_eV": 0.0}, "structure": {"cell": {"a": 8.767, "b": 5.433, "c": 4.621}, "sites": [["Fe", "4g", 0, 0.2521, 0], ["Fe", "4k", 0.25, 0.2557, 0.3464], ["Pd", "2c", 0, 0, 0.5], ["Pd", "2e", 0.25, 0, 0.8577], ["Pd", "2f", 0.25, 0.5, 0.8551], ["Pt", "2d", 0, 0.5, 0.5]], "relaxed_in": "r²SCAN", "starting_structure": "a calculated one from the Alexandria database"}, "ground_state": {"method": "r²SCAN", "program": "dft", "energy_above_hull_meV_per_atom": 28, "band_gap_eV": 0.0, "band_gap_with_spin_orbit_eV": 0.0, "magnetic_order": "ferromagnetic"}, "notes_on_the_results": {"notes": ["Neither spin has a gap at the Fermi level in HSE06.", "HSE06's result is from a start with a U on the d or f orbitals (but none in the result), which ends 4 meV per atom below the usual start, with no atom moved."]}, "run_times": {"this_property": ["HSE06 single point with band energies (16 atoms, 90 k-points, bands at 12 k-points, spin-polarised): 16 min on 16 vCPUs (AMD EPYC).", "HSE06 single point (16 atoms, 90 k-points, spin-polarised): 5.0 min on 16 vCPUs (Intel Xeon).", "HSE06 single point with band energies (16 atoms, 90 k-points, bands at 12 k-points, spin-polarised): 3.1 min on 16 vCPUs (AMD EPYC).", "Together these used 6.5 vCPU-hours."]}}